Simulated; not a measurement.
{"formula": "Sr7Re4O19", "space_group": "C2/m", "property": "effective masses", "method": {"name": "r²SCAN without spin–orbit coupling or phonons, as the bare bands' conductivity masses, averaged over each edge's carriers at 300 K", "program": "The DFT code and BoltzTraP2 26.3.1", "known_error": "We have no test on magnets or on bands as narrow as its holes', whose masses depend strongly on the functional, and whose real carriers often hop as small polarons."}, "notes": ["A carrier's mass is the harmonic mean over directions.", "The distance to the next band is the least at one k-point, among the states within 0.1 eV of the edge.", "The masses are averaged over magnetic domains.", "Spin–orbit coupling on its heavy atoms can change the masses markedly.", "The moments are held in their order, which a real crystal may have lost at 300 K. Another order, even of nearly the same energy, can halve or double a heavy mass.", "The remaining notes are on the crystal's structure and ground state.", "The ground state's band edges weren't searched for again with spin–orbit coupling, so its gap with that may be too wide. The ground state's two gaps alone don't show whether spin–orbit coupling has inverted the bands.", "The magnetic orders were compared without spin–orbit coupling, which is strong on Re, and can change which is lowest.", "r²SCAN can choose the wrong magnetic order, or give one to a crystal that really has none."], "caution": "Some of these results are doubtful; see the notes after them.", "values": {"electron_mass_mₑ": 2.3, "electron_masses_by_direction_mₑ": {"along b": 0.9, "at 5° from the normal to the bc plane": 9.1, "at 5° from c": 16}, "electron_density_of_states_mass_mₑ": 5.8, "effective_density_of_conduction_states_at_300_K_per_cm3": 3.5e+20, "distance_to_the_next_conduction_band_of_its_spin_eV": 0.0, "hole_mass_mₑ": 3.6, "hole_masses_by_direction_mₑ": {"along b": 1.8, "at 16° from a": 5.8, "at 16° from the normal to the ab plane": 9.0}, "hole_density_of_states_mass_mₑ": 3.3, "effective_density_of_valence_states_at_300_K_per_cm3": 1.5e+20, "distance_to_the_next_valence_band_of_its_spin_eV": 0.01}, "structure": {"cell": {"a": 13.668, "b": 5.581, "c": 10.385, "beta": 98.59}, "sites": [["Sr", "2a", 0, 0, 0], ["Sr", "4i", 0.0841, 0, 0.6655], ["Sr", "4i", 0.2904, 0, 0.9107], ["Sr", "4i", 0.3601, 0, 0.5437], ["Re", "4i", 0.17, 0, 0.2814], ["Re", "4i", 0.4657, 0, 0.1763], ["O", "2b", 0, 0.5, 0], ["O", "4i", 0.1017, 0, 0.4291], ["O", "4i", 0.1952, 0, 0.1151], ["O", "4i", 0.4543, 0, 0.3538], ["O", "8j", 0.0704, 0.2558, 0.2156], ["O", "8j", 0.1248, 0.255, 0.8741], ["O", "8j", 0.2436, 0.2603, 0.6532]], "relaxed_in": "r²SCAN", "starting_structure": "a measured one from the Crystallography Open Database"}, "ground_state": {"method": "r²SCAN", "program": "dft", "energy_above_hull_meV_per_atom": 0, "magnetic_order": "antiferromagnetic"}, "notes_on_the_results": {"notes": ["The gap of these bands, 0.26 eV, is well under HSE06's, 1.12, but HSE06 can overstate the gaps of such compounds, so either may be the nearer.", "The real crystal may be a metal, without these band edges.", "The magnetic cell is twice as large as the crystal's primitive cell. That folds the bands, so the next band can be the same one, brought from another wavevector.", "The remaining notes are on the crystal's structure and ground state.", "In its magnetic order, a distortion strains the crystal by up to 0.2% and shifts atoms by up to 0.01 Å, which is averaged out in the structure that is given.", "Without a U, the gap in r²SCAN of a compound with moments on an open d shell can be several times too narrow."]}, "run_times": {"this_property": ["r²SCAN single point with band energies, 6 runs (60 atoms, 120 k-points, spin-polarised): from 2.8 min (bands at 1 k-point) to 8.2 min (bands at 294 k-points) on 16 vCPUs (AMD EPYC), summing to 38 min.", "BoltzTraP2, band interpolation and Boltzmann transport (60 atoms, 24 bands, 566 irreducible k-points): 10 s on 4 vCPUs (AMD EPYC).", "Together these used 10 vCPU-hours."]}}